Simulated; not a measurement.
{"formula": "Y2MgIr3Ge4", "space_group": "P-4m2", "property": "relaxed structure and formation energy", "method": {"name": "r²SCAN", "program": "dft", "known_error": "On alloys and other crystals with few anions or none in our tests, it missed measured formation enthalpies by 0.05 eV per atom and volumes by 1.5% on average. Its competing phases and elements may have used any of our builds. Put on one zero, their energies agreed within 0.13 meV per atom in nine of ten, but about one magnetic run in fifty ended in another state."}, "notes": ["A learned potential took the relaxation's first steps, and DFT finished it. No distortion of lower symmetry was looked for, except any that an order of spins or orbitals brings, so the crystal may be unstable against one.", "The values with spin–orbit coupling rest on a further run, with no atom moved. All the others leave it out.", "The hull is built from a list of measured and predicted phases of these elements, in the same method. Most of those were relaxed by a learned potential and then loosely by DFT, which in a few left the potential's cell as it was.", "In our tests the cohesive energies of 22 transition metals missed by 0.4 eV per atom on average, and a compound carries its elements' errors in proportion.", "The states at the Fermi level are averaged over about 0.1 eV.", "A label such as Ir1 counts that element's sites, in the structure's order.", "The formation energy is relative to hcp Y (ferromagnetic in r²SCAN, unlike the real metal; the moments lower that metal by about 40 meV per Y atom), hcp Mg, fcc Ir and diamond Ge.", "Our list of phases has no other structure of this formula, so none was compared."], "values": {"formation_energy_eV_per_atom": -0.741, "energy_above_hull_meV_per_atom": 91, "cohesive_energy_eV_per_atom": 5.42, "band_gap_eV": 0.0, "states_at_fermi_level_per_eV_per_atom": 0.44, "unenhanced_sommerfeld_coefficient_mJ_per_K2_per_mol_of_atoms": 1.05, "density_g_per_cm3": 9.69, "volume_Å3_per_atom": 18.32, "magnetic_order": "none", "formation_energy_with_spin_orbit_eV_per_atom": -0.734, "band_gap_with_spin_orbit_eV": 0.0, "states_at_fermi_level_with_spin_orbit_per_eV_per_atom": 0.44, "dimensions_of_bonding": 3, "is_polar": false, "nearest_neighbours_Å": {"Ir–Ge": 2.41, "Mg–Ge": 2.59, "Y–Ir": 3.19}, "neighbours": {"Y": "6 Ir (4 at 3.19 and 2 at 3.44 Å), 8 Ge (4 at 3.20 and 4 at 3.26 Å) and 2 Mg at 3.44 Å", "Mg": "4 Ge at 2.59 Å, 4 Ir at 2.96 Å and 4 Y at 3.44 Å", "Ir1": "4 Ge at 2.59 Å, 4 Mg at 2.96 Å and 4 Y at 3.44 Å", "Ir2": "5 Ge (1 at 2.41 and 4 at 2.46 Å) and 4 Y at 3.19 Å", "Ge1 and Ge2": "4 Ir at 2.46 Å, 4 Ge at 2.96 Å and 4 Y at 3.26 Å [distorted cuboctahedron]", "Ge3": "3 Ir (1 at 2.41 and 2 at 2.59 Å), 2 Mg at 2.59 Å and 4 Y at 3.20 Å"}, "shortest_distances_of_other_pairs_Å": {"Ir–Ir": 3.94}, "lowest_mixture_of_other_formulas": [{"formula": "YIrGe2", "space_group": "Immm", "share_of_atoms": 0.467, "formation_energy_eV_per_atom": -0.875, "structure_is_from": "the Materials Project"}, {"formula": "Y4Ir7Ge6", "space_group": "Im-3m", "share_of_atoms": 0.283, "formation_energy_eV_per_atom": -0.942, "structure_is_by_analogy": true}, {"formula": "Mg2IrGe", "space_group": "P6_3/mmc", "share_of_atoms": 0.2, "formation_energy_eV_per_atom": -0.527, "structure_is_from": "OQMD"}, {"formula": "YIrGe", "space_group": "Pnma", "share_of_atoms": 0.05, "formation_energy_eV_per_atom": -1.017, "structure_is_from": "the Materials Project"}], "energy_above_that_mixture_meV_per_atom": 91}, "structure": {"cell": {"a": 4.185, "c": 10.461}, "sites": [["Y", "2g", 0, 0.5, 0.2614], ["Mg", "1a", 0, 0, 0], ["Ir", "1b", 0.5, 0.5, 0], ["Ir", "2g", 0, 0.5, 0.624], ["Ge", "1c", 0.5, 0.5, 0.5], ["Ge", "1d", 0, 0, 0.5], ["Ge", "2g", 0, 0.5, 0.8543]], "relaxed_in": "r²SCAN", "before_relaxation": {"source": "a calculated one from the Alexandria database", "space_group": "P-4m2", "cell": {"a": 4.217, "c": 10.537}, "sites": [["Y", "2g", 0, 0.5, 0.2624], ["Mg", "1a", 0, 0, 0], ["Ir", "1b", 0.5, 0.5, 0], ["Ir", "2g", 0, 0.5, 0.6241], ["Ge", "1c", 0.5, 0.5, 0.5], ["Ge", "1d", 0, 0, 0.5], ["Ge", "2g", 0, 0.5, 0.8543]]}}, "notes_on_the_results": {"notes": ["No lower state came from starting with parallel or opposed spins."]}, "run_times": {"relaxation_and_ground_state": ["The learned potential PET-MAD, first guess at the structure, which DFT may not use (10 atoms): 15 s on 4 vCPUs (AMD EPYC).", "r²SCAN single point, 8 runs (10 atoms): from 15 s (196 k-points, light settings) to 34 s (486 k-points) on 4 vCPUs (Intel Xeon), summing to 3.2 min.", "r²SCAN single point, 3 runs (20 atoms, spin-polarised, light settings): from 13 s (100 k-points) to 21 s (98 k-points) on 16 vCPUs, summing to 49 s.", "r²SCAN relaxation (10 atoms, 200 k-points, 6 steps): 37 s on 4 vCPUs (Intel Xeon).", "r²SCAN single point with band energies (10 atoms, 256 k-points, bands at 126 k-points): 15 s on 16 vCPUs (Intel Xeon).", "r²SCAN single point with density of states (10 atoms, 147 k-points, 1,176-point k-mesh for the density of states): 28 s on 4 vCPUs (Intel Xeon).", "r²SCAN+SOC single point with density of states (10 atoms, 147 k-points, 1,176-point k-mesh for the density of states): 28 s on 16 vCPUs (AMD EPYC).", "Together these used 43 vCPU-minutes."]}}